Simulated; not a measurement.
{"formula": "Sc4BiPSe2", "space_group": "P2/m", "property": "optical response and colour of a metal", "method": {"name": "r²SCAN", "program": "dft", "known_error": "In our tests on 21 metals, its reflectance near 633 nm missed the measured one by 4 percentage points in the median, but by 19 to 28 in copper, TiN and AuAl₂, and in an earlier test by 38 in VN."}, "notes": ["The spectrum is that of independent particles, without local fields or spin–orbit coupling. The free electrons' damping isn't calculated, but taken as 0.1 eV. The transitions between bands are smeared by 0.1 eV, and their lifetimes, which would smooth peaks and dips, are left out.", "A reflectance is a flat surface's at normal incidence, and the colour is that of its mirror reflection in daylight. They and ε are means over polarisations. The film is free-standing and has that mean ε, and the sunlight is AM1.5G. The sphere is far smaller than the wavelength, and a value for a range is a mean over photon energy.", "The lowest plasmon is taken as the first energy at which ε₁ rises through zero with an ε₂ under 2, or under 5 if that zero is sharp. The strongest peak of energy loss can lie far higher. Over 8 eV ε₁ often grazes zero, so the plasmon can be many eV wide, and another zero could have counted. Its energy hasn't been tested against measurement."], "values": {"unscreened_plasma_energy_of_free_electrons_eV": 3.7, "least_unscreened_plasma_energy_over_polarisations_eV": 2.79, "polarisation_of_plasmon_and_onset": "in the direction in which the crystal conducts best", "lowest_plasmon_eV": 17.37, "interband_onset_eV": null, "reflectance_percent": {"450 nm": 34, "550 nm": 34, "633 nm": 35, "650 nm": 35}, "permittivity_at_633_nm": {"ε1": 5.1, "ε2": 9.5}, "interband_ε2": {"0.5 eV": 7.9, "0.75 eV": 4.6, "1 eV": 4.3, "1.25 eV": 12, "1.5 eV": 11, "2 eV": 9.2, "3 eV": 9.1, "5 eV": 8.6}, "colour_CIELAB": {"L*": 65, "a*": 0, "b*": 0, "C*": 0}, "sunlight_absorbed_by_an_opaque_piece_percent": 59, "daylight_through_a_10_nm_film_percent": 43, "width_of_hyperbolic_range_eV": 0.25, "absorption_of_a_small_sphere_in_water_um2_per_um3": {"400 to 700 nm": 14, "700 to 1350 nm": 10}, "mean_interband_ε2_from_800_to_2500_nm": 7.5}, "structure": {"cell": {"a": 6.797, "b": 3.91, "c": 6.909, "beta": 109.17}, "sites": [["Sc", "2m", 0.2363, 0, 0.7238], ["Sc", "2n", 0.2524, 0.5, 0.2773], ["Bi", "1a", 0, 0, 0], ["P", "1f", 0, 0.5, 0.5], ["Se", "1e", 0.5, 0.5, 0], ["Se", "1g", 0.5, 0, 0.5]], "relaxed_in": "r²SCAN", "starting_structure": "a calculated one from the Alexandria database"}, "ground_state": {"method": "r²SCAN", "program": "dft", "energy_above_hull_meV_per_atom": 83, "magnetic_order": "none"}, "notes_on_the_results": {"notes": ["The free electrons' plasma energy is 3.70 eV (4.1 along a, 4.0 along b and 2.8 perpendicular to the ab plane). The plasmon is given for light polarised in the direction in which the crystal conducts best. That polarisation's ε₁ first rises through zero at 1.13 eV, but with an ε₂ of 6.6 that is too damped to count as a plasmon. The lowest zero that is sharp, or has little loss, is the plasmon at 17.37 eV.", "Up to 8 eV, the mean ε₂ of the transitions between bands has local peaks of 12 at 1.4 eV and 10 at 3.3 eV. For light polarised in the direction in which the crystal conducts best, the ε₂ of the transitions between bands is already over 1 at 0.3 eV, the lowest energy that is looked at, so no onset is given. A clear window, in which it stays under 1 just above the plasmon, is looked for only where the plasmon lies under 5 eV.", "At 633 nm, by axis, ε is 4.2 + 8.4i nearly perpendicular to the bc plane, 5.1 + 7.1i along b and 6.0 + 13i at 3° from c. Depending on the polarisation, the reflectance runs from 30 to 42%, a contrast of 12 points.", "Between 0.5 and 5 eV, a small sphere of it in water absorbs with its most prominent peak at 1.05 eV, where its cross-section for each volume is 12 μm² per μm³ and ε is −3.0 + 5.8i for the polarisation that absorbs most. By 5 eV that cross-section has risen further, to 48. The sphere's plasmon needs ε₁ near −3.5 and a small ε₂.", "From 0.73 eV to 0.98 eV the crystal is hyperbolic: ε₁ is negative for one polarisation and positive for another, and in both larger in size than ε₂. The loss matters least at 0.79 eV, where ε is −17 + 8.4i at 3° from a and 6.9 + 3.4i nearly perpendicular to the ab plane. Its lower end is set by the positive ε₁, and just beyond it ε is 3.4 + 3.9i perpendicular to the ab plane. Its upper end is set by the negative ε₁, and just beyond it ε is −5.7 + 5.9i at 5° from a."]}, "run_times": {"this_property": ["r²SCAN single point with independent-particle optics (8 atoms, 336 k-points, 84-point k-mesh for the optics, 119 bands, k·p interpolation between the k-points): 1.7 min on 4 vCPUs (AMD EPYC)."]}}